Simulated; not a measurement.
{"formula": "Ag3MnCr2Se6", "space_group": "C2/m", "property": "band gap", "method": {"name": "HSE06, without phonons or spin–orbit coupling", "program": "dft", "known_error": "In our tests HSE06 left no gap in two magnets that are measured to have one of about 1 eV or more."}, "notes": ["The calculation keeps the crystal's symmetry, so it could miss a gap that needs orbitals or charges to order, or atoms to pair.", "The remaining notes are on the crystal's structure and ground state.", "Without a U, r²SCAN can turn an insulating sulfide or selenide with moments into a metal, as r²SCAN did GaV₄S₈ in our tests, though most such metals had no gap in HSE06 either.", "r²SCAN can give a metal moments that are too large, or that the real one lacks, and can choose the wrong order."], "structure": {"cell": {"a": 6.491, "b": 11.236, "c": 6.931, "beta": 108.56}, "sites": [["Ag", "2a", 0, 0, 0], ["Ag", "4g", 0, 0.3309, 0], ["Mn", "2d", 0, 0.5, 0.5], ["Cr", "4h", 0, 0.1663, 0.5], ["Se", "4i", 0.2328, 0, 0.7199], ["Se", "8j", 0.242, 0.3305, 0.7142]], "relaxed_in": "r²SCAN", "starting_structure": "a calculated one from the Alexandria database"}, "values": {"band_gap_eV": 0.0}, "ground_state": {"method": "r²SCAN", "program": "dft", "energy_above_hull_meV_per_atom": 45, "band_gap_eV": 0.0, "magnetic_order": "ferromagnetic"}, "notes_on_the_results": {"notes": ["It isn't counted as a half-metal in HSE06: the minority spin has a gap of 2.42 eV, but the Fermi level lies at or beyond its lower edge."]}, "run_times": {"this_property": ["HSE06 single point with band energies, 3 runs (12 atoms, 63 k-points, spin-polarised): from 69 s (bands at 1 k-point) to 1.8 min (bands at 12 k-points) on 16 vCPUs, summing to 4.3 min.", "PBEsol+U single point, 6 runs (12 atoms, 18 k-points, spin-polarised): 9 to 18 s each on 4 vCPUs (AMD EPYC), summing to 77 s.", "PBEsol+U search for the lowest filling of the orbitals (12 atoms, 18 k-points, spin-polarised, light settings): 2.2 min on 4 vCPUs (AMD EPYC).", "Together these used 83 vCPU-minutes."]}}